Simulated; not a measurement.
{"formula": "Ti5O", "space_group": "C2/c", "property": "orbital make-up of the electronic states", "method": {"name": "r²SCAN, with Löwdin's projections of the states", "program": "our DFT code", "known_error": "In our tests on 61 crystals, our DFT code and VASP agreed within 0.05 eV on a centre and 1 point on a share nine times in ten, but another choice of orbitals often changes a share by 10 to 60% of itself, and typically moves a centre by 0.1 eV, or by 0.3 for an early metal's d and 0.7 for a metal's p."}, "notes": ["Our DFT code projects the states on free atoms' orbitals, made orthogonal by Löwdin's method, and our own script averages over energy, so counts and shares are approximate.", "A shell's centre is the mean energy of the middle 80% of its filled states, over all its element's atoms, and its marks are the means around their 10% and 90% points. Its count includes its share of the bonds, so a formally empty shell has one too.", "What a shell has below the lowest energy that is counted, as in the 2s bands of N, O and F, is left out, so its count can be short.", "Energies are from the Fermi level, and states are counted down to −12 eV. A shell may have gaps between its marks, so its centre is a mean and needn't be a level. Weight in a distant band can pull a mark far out, and the centre too.", "Densities of states are of both spins, and are converged to about 5%, except beside narrow peaks and in dips. Those at the Fermi level are averaged over about 0.1 eV, so beside a steep edge they take in its tail.", "The rest of the states lies in shells that aren't named, such as most elements' outer s, or in no orbital, as between the atoms. Most metals' empty p shells aren't projected on, so their neighbours' counts and shares take in part of that weight."], "structure": {"cell": {"a": 9.902, "b": 5.101, "c": 7.578, "beta": 111.22}, "sites": [["Ti", "4e", 0, 0.1592, 0.25], ["Ti", "8f", 0.1042, 0.3304, 0.9489], ["Ti", "8f", 0.2006, 0.1658, 0.6468], ["O", "4a", 0, 0, 0]], "relaxed_in": "r²SCAN", "starting_structure": "a calculated one from the Alexandria database"}, "values": {"filled_shells": {"Ti 3d": {"electrons_per_atom": 2.9, "centre_eV": -1.37, "lower_mark_eV": -3.9, "upper_mark_eV": -0.4}, "O 2p": {"electrons_per_atom": 4.9, "centre_eV": -7.58, "lower_mark_eV": -7.9, "upper_mark_eV": -6.2}}, "states_at_the_fermi_level_per_eV_per_atom": 0.64, "mean_states_per_eV_per_atom_in_ranges_from_the_fermi_level": {"−1.5 to 0 eV": 1.04, "−0.3 to 0 eV": 0.62, "0 to 0.3 eV": 0.71, "0 to 1.5 eV": 1.2}, "shares_at_the_fermi_level_percent": {"Ti 3d": 92, "O 2p": 1, "the rest": 8}, "states_at_the_fermi_level_per_eV_per_atom_of_its_element": {"Ti 3d": 0.7, "O 2p": 0.02}}, "ground_state": {"method": "r²SCAN", "program": "our DFT code", "energy_above_hull_meV_per_atom": 11, "magnetic_order": "none"}, "notes_on_the_results": {"notes": ["Within 1.5 eV of the Fermi level the density of states, per eV and atom and averaged over about 0.1 eV, is highest (1.78) at +0.80 eV. Within 1.5 eV of the Fermi level it is lowest (0.54) at −0.25 eV."]}, "run_times": {"this_property": ["Our DFT code, r²SCAN single point with density of states (12 atoms, 320 k-points, 2,250-point k-mesh for the density of states): 42 s on 16 vCPUs (AMD EPYC)."]}}